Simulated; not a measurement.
{"formula": "Y3Mg3PdGa2", "space_group": "P-62m", "property": "surface energy and work function", "of": {"face": "(0 0 0 1)", "terminations": ["Mg3Ga2, with Y3Pd at 2.16 Å beneath it as cut", "Y3Pd, with Mg3Ga2 at 2.16 Å beneath it as cut"]}, "method": {"name": "r²SCAN on a slab", "program": "dft", "known_error": "In our r²SCAN tests, work functions were 0.2 eV too low on average and up to 0.7 (37 faces of 16 crystals), and five elements' mean surface energies within 21% of measurement; compounds' are untested."}, "notes": ["The surface stress is rough: in our test on one face of a metal, it went from 0.8 to 1.9 N/m with the mesh and the thickness.", "The cut breaks 19.4 Y–Mg (3.32 to 3.41 Å), 12.9 Y–Ga (3.08 Å) and 6.5 Mg–Pd (2.78 Å) bonds per nm², for the two new faces together.", "The slab's two sides differ, so its energy and stress are their means, and any pair of numbers is in the order of the terminations.", "The slab is bare and stoichiometric. A learned potential (PET-OMat) chose its cut and starting positions, from which r²SCAN relaxed it, with its middle held. A reconstruction may have been missed, and no other thickness was tried."], "structure": {"cell": {"a": 7.324, "c": 4.312}, "sites": [["Y", "3f", 0.4152, 0, 0], ["Mg", "3g", 0.7601, 0, 0.5], ["Pd", "1a", 0, 0, 0], ["Ga", "2d", "1/3", "2/3", 0.5]], "relaxed_in": "r²SCAN", "starting_structure": "a calculated one from the Open Quantum Materials Database", "slab": {"atoms": 27, "thickness_A": 12.9, "surface_cell": {"a": 7.32, "b": 7.32, "gamma": 120.0}}}, "values": {"mean_surface_energy_J_per_m2": 1.32, "work_function_eV": [3.54, 3.17], "mean_tensile_surface_stress_averaged_over_directions_N_per_m": 0.0, "outer_atoms_move_out_from_slab_middle_A": [{"Mg": -0.07, "Ga": -0.27}, {"Y": -0.12, "Pd": -0.18}]}, "ground_state": {"method": "r²SCAN", "program": "dft", "energy_above_hull_meV_per_atom": 0, "magnetic_order": "none"}, "run_times": {"this_property": ["The learned potential PET-OMat, first guess at the structure, which DFT may not use (9 atoms): 7 s on 4 vCPUs (AMD EPYC).", "The learned potential PET-OMat, screening and relaxations of candidate slabs, 3 runs (at most 112 atoms): from 20 s (1 face) to 3.4 min (11 faces) on 16 vCPUs (AMD EPYC), summing to 4.3 min.", "r²SCAN relaxation in a fixed cell, 6 runs (cell with vacuum): from 16 s (27 atoms, 25 k-points, 4 steps) to 1.8 min (54 atoms, 18 k-points, 5 steps) on 16 vCPUs (AMD EPYC), summing to 4.5 min.", "r²SCAN single point, 8 runs: from 37 s (27 atoms, 65 k-points, cell with vacuum) to 99 s (54 atoms, 39 k-points, cell with vacuum) on 16 vCPUs, summing to 8.2 min.", "r²SCAN single point, 3 runs (9 atoms): from 53 s (1,024 k-points) to 2.3 min (1,144 k-points) on 4 vCPUs (Intel Xeon), summing to 5.3 min.", "Together these used 4.9 vCPU-hours.", "These runs were for 6 cuts of its faces together."]}}